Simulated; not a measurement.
{"formula": "Bi2Cu5B4O14", "space_group": "P-1", "property": "band gap", "method": {"name": "HSE06, without phonons or spin–orbit coupling, but for the values that name the coupling", "program": "dft", "known_error": "In our tests on nine magnetic oxides of copper, HSE06's gap was always wider than the measured one, by 1.4 eV on average."}, "notes": ["The least direct gap is taken within one spin.", "Excitations within a partly filled d shell can absorb light far below this gap.", "That is with the moments along c, and is only an estimate, since a magnet's band edges may be other states in the two methods.", "Coordinates of k are in the reciprocal axes of the conventional cell.", "The remaining notes are on the crystal's structure and ground state.", "r²SCAN binds monovalent Cu in oxides too weakly against divalent Cu and the metal, by about 0.1 eV for each Cu atom in our test against measurement. So it makes Cu₂O unstable against CuO and Cu, though the real one is stable.", "r²SCAN can choose the wrong magnetic order, or give one to a crystal that really has none."], "values": {"band_gap_eV": 3.65, "gap_type": "indirect", "valence_top_at": "zone-boundary point k = (0.5, 0, 0.5)", "conduction_bottom_at": "Γ", "least_direct_gap_eV": 3.69, "least_direct_gap_at": "zone-boundary point k = (0, 0.5, 0)", "band_gap_with_spin_orbit_eV": 3.58, "sizes_of_the_largest_moments_within_atomic_spheres_μB": {"Cu": 0.76, "O": 0.14}}, "structure": {"cell": {"a": 3.525, "b": 9.123, "c": 10.129, "alpha": 68.03, "beta": 81.93, "gamma": 83.18}, "sites": [["Bi", "2i", 0.0104, 0.3551, 0.3275], ["Cu", "1a", 0, 0, 0], ["Cu", "1e", 0.5, 0.5, 0], ["Cu", "1f", 0.5, 0, 0.5], ["Cu", "2i", 0.4494, 0.8216, 0.8475], ["B", "2i", 0.0124, 0.8663, 0.3087], ["B", "2i", 0.3672, 0.7053, 0.1683], ["O", "2i", 0.0663, 0.1273, 0.5585], ["O", "2i", 0.1023, 0.0116, 0.8086], ["O", "2i", 0.1454, 0.3431, 0.118], ["O", "2i", 0.215, 0.7298, 0.294], ["O", "2i", 0.3874, 0.8276, 0.0399], ["O", "2i", 0.4426, 0.8031, 0.6648], ["O", "2i", 0.4905, 0.5534, 0.178]], "relaxed_in": "r²SCAN", "starting_structure": "a calculated one from the Open Quantum Materials Database"}, "ground_state": {"method": "r²SCAN", "program": "dft", "energy_above_hull_meV_per_atom": 28, "band_gap_eV": 1.48, "band_gap_with_spin_orbit_eV": 1.41, "magnetic_order": "ferrimagnetic"}, "notes_on_the_results": {"notes": ["Both edges belong to the minority spin.", "The gap with spin–orbit coupling is HSE06's, less the 0.07 eV that the coupling takes from the gap in r²SCAN on this structure.", "The remaining notes are on the crystal's structure and ground state.", "The crystal's relaxation began in space group P1 with 25 atoms in the primitive cell, and ended within 0.03 Å of the higher symmetry of space group P-1."]}, "run_times": {"this_property": ["HSE06 single point with band energies (25 atoms, 30 k-points, bands at 5 k-points, spin-polarised): 2.3 min on 16 vCPUs (AMD EPYC)."]}}